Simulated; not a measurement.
{"conductor": "Ni2Al3 (D513)", "space_group": "P-3m1 (164)", "shape": "a free-standing wire along [10-10]", "atoms_in_the_bare_cut's_repeat": "Al14Ni8", "nominal_diameter_nm_at_r²SCAN's_lattice": 0.74, "series": ["The wires of Ni2Al3 (D513) along [10-10]", "Conductors' bare wires of about 0.8 nm in diameter"], "about": "The ballistic conductance counts the channels that are open along the current, with the atoms at rest. It's the most that this perfect periodic structure could pass, with ideal contacts, and isn't a resistivity: a real line conducts far less once it's longer than a mean free path, and roughness can scatter its surface's states most.", "method": "Plane-wave PAW DFT in VASP, in r²SCAN, PBEsol and RPBE, at 450 eV, with the datasets Al and Ni, about 11 Å of vacuum and no dipole correction. The structure is r²SCAN's, and in PBEsol and RPBE it's scaled evenly to that method's own bulk volume, without being relaxed again. The self-consistent run, which gives the work function, has a Gaussian smearing of 0.06 eV, and k-points that span 60 Å or more. In its fixed potential we took the bands and their slopes at 30 k-points in r²SCAN, on a mesh that is 3 times as fine near the Fermi level. Our own script then continued each level linearly across its cell of that mesh, found the chemical potential at 300 K, and averaged the number of open channels over the electrons' energies. The bulk's values are calculated likewise, along the same direction. The nominal diameter and cross-section are those of a cylinder that holds the conductor's atoms at the bulk's mean volume for an atom. The excess energy is at 0 K, over as much of the bulk crystal as its atoms make, with the rest as Al metal. That is a lower bound, as the conductor may form a richer compound before it can stand beside that element. 1 fΩ m² is 10⁻¹⁵ Ω m², and one quantum is 77.5 µS.", "structure_found_by": "Of the round cuts of about this diameter through the crystal, we took the one that breaks the fewest bonds for its girth and keeps near the formula, by a count of bonds and not by DFT. It keeps r²SCAN's bulk lattice along its axis, in the shortest repeat. PBEsol relaxed all its atoms, both as cut and from a shaken start with no symmetry. The shaken one ended 0.036 eV lower, and r²SCAN then relaxed that. Longer repeats and other packings weren't searched, so it needn't be the lowest form, and a real wire might reconstruct or break up. r²SCAN's relaxation has 0.1 eV of smearing, and k-points that span 80 Å or more. With those it also tried a start with parallel moments and one with mixed signs. No moment of 0.1 μB stayed that lowers the cell by 3 meV, so the final runs start with no spin. r²SCAN was also searched again with its final run's settings, from parallel and mixed moments, and the lowest settled state is taken if it's over 3 meV lower, in that method alone and with no further relaxation.", "tests": "Our sums gave free electrons' exact conductance within 1% in one, two and three dimensions, but they can miscount at a node or a small gap, usually upwards, unless the mesh there is very fine. Several metals' bulk conductances are within about 1% of those that a second code, our DFT code, gave by another method, and CoSi's and CuAl2's within 3%. A finer mesh moved most tested bulks' by at most about 1%. In six wires, of Cu, Ru, Mo, NiAl, CoSi and NbAs, a cutoff of 600 eV, 5 Å more vacuum or denser k-points in the self-consistent run moved r²SCAN's conductance by at most 1.3%, its excess energy by 0.2% and its work function by 0.09 eV (2%). Two other settings matter more. ", "lab_check": "The conductance hasn't been checked against measurements. The work functions missed our check, on 24 clean faces of ten elements, in films of 1.5 nm or more, against Derry, Kern and Worth's recommended values (as arXiv:1902.07811 quotes them). On average r²SCAN's were 0.28 eV (5.9%) off, PBEsol's 0.20 eV (4.2%) and RPBE's 0.41 eV (8.7%), mostly too low, where our mark was 5%. Their changes between faces were 38 to 43% off, against a mark of 35%, though about 89% had the right sign.", "doubts": ["Some of these results are doubtful; see the notes after them."], "results": {"r²SCAN": {"ballistic_conductance_along": {"[10-10]": {"in_quanta_of_2e2_over_h": 0.431, "per_area_of_the_cross_section_per_fOhm_m2": 0.078, "the_bulk's_per_fOhm_m2": 0.575, "over_the_bulk's": 0.135, "quanta_with_the_chemical_potential_shifted_by_eV": {"-0.2": 3.35, "-0.1": 1.94, "+0.1": 2.11, "+0.2": 2.98}, "conductivity_over_the_bulk's_if_all_states_had_one_lifetime": 0.0359}}, "gap_eV": 0.1, "density_of_states_at_the_chemical_potential_per_eV_and_atom_of_the_conductor": 0.151, "the_bulk's_density_of_states": 0.245, "work_function_eV": 4.36, "excess_energy_eV_per_atom": 0.877, "excess_energy_per_nominal_surface_J_m2": 1.92}, "PBEsol": {"lengths_scaled_by": 1.0001, "ballistic_conductance_along": {"[10-10]": {"in_quanta_of_2e2_over_h": 0.718, "per_area_of_the_cross_section_per_fOhm_m2": 0.13, "the_bulk's_per_fOhm_m2": 0.605, "over_the_bulk's": 0.215, "quanta_with_the_chemical_potential_shifted_by_eV": {"-0.2": 2.73, "-0.1": 2.7, "+0.1": 2.41, "+0.2": 2.97}, "conductivity_over_the_bulk's_if_all_states_had_one_lifetime": 0.0625}}, "gap_eV": 0.08, "density_of_states_at_the_chemical_potential_per_eV_and_atom_of_the_conductor": 0.212, "the_bulk's_density_of_states": 0.273, "work_function_eV": 4.34, "excess_energy_eV_per_atom": 0.881, "excess_energy_per_nominal_surface_J_m2": 1.93}, "RPBE": {"lengths_scaled_by": 1.017, "ballistic_conductance_along": {"[10-10]": {"in_quanta_of_2e2_over_h": 0.734, "per_area_of_the_cross_section_per_fOhm_m2": 0.128, "the_bulk's_per_fOhm_m2": 0.584, "over_the_bulk's": 0.22, "quanta_with_the_chemical_potential_shifted_by_eV": {"-0.2": 2.33, "-0.1": 2.69, "+0.1": 2.45, "+0.2": 2.86}, "conductivity_over_the_bulk's_if_all_states_had_one_lifetime": 0.0668}}, "gap_eV": 0.08, "density_of_states_at_the_chemical_potential_per_eV_and_atom_of_the_conductor": 0.225, "the_bulk's_density_of_states": 0.286, "work_function_eV": 4.23, "excess_energy_eV_per_atom": 0.735, "excess_energy_per_nominal_surface_J_m2": 1.56}}, "agreement_on_the_conductance_per_area": {"[10-10]": {"range_across_methods_as_percent_of_their_mean": 46, "it_is": "below the bulk's in every method"}}, "inside_the_wire": {"about": "In r²SCAN. The shares of the conductance along [10-10] weigh each state by its projections on the atoms' spheres, which favour d orbitals.", "a_bond_joins_atoms_of_the_ideal_cut_within_A": 2.91, "percent_of_the_bulk's_bonds_lost": 30, "mean_change_in_a_bond's_length_percent": 7.3, "widest_distance_across_between_nuclei_A": 6.2, "percent_of_atoms_that_lost_a_bond": 82, "percent_of_the_conductance_on_those": 80}, "structure_in_r²SCAN": {"repeat_A": [[6.9292, 0.0, 0.0]], "currents'_directions": {"[10-10]": [1.0, 0.0, 0.0]}, "atoms_A": [["Ni", 4.348, 5.704, 9.483], ["Ni", 1.686, 4.337, 7.982], ["Al", -0.457, 4.987, 8.448], ["Al", 4.016, 4.317, 7.574], ["Ni", 2.883, 5.895, 6.136], ["Ni", 6.49, 3.569, 6.256], ["Al", 1.847, 6.077, 9.767], ["Al", 5.302, 3.193, 10.016], ["Al", 4.866, 5.052, 5.141], ["Al", 2.005, 3.834, 5.456], ["Al", 3.236, 4.344, 11.064], ["Al", 0.859, 3.64, 10.46], ["Ni", 0.898, 6.966, 7.883], ["Ni", 4.917, 2.189, 7.902], ["Al", 3.266, 7.294, 7.97], ["Al", 0.359, 2.245, 8.105], ["Ni", 5.272, 6.408, 7.022], ["Ni", 2.527, 2.193, 6.933], ["Al", 5.905, 7.52, 9.024], ["Al", 2.89, 2.303, 9.211], ["Al", 0.453, 5.845, 5.927], ["Al", 4.466, 2.384, 5.611]]}, "notes_on_the_results": {"doubts": ["An atom moved by 1.9 Å from the ideal cut, so this has partly rebuilt itself, and may no longer have the named faces or the crystal's packing.", "One of PBEsol's two first relaxations ran out of steps, and might have ended lower.", "In r²SCAN, PBEsol and RPBE it has a gap, so only thermal carriers conduct, and their number is very unsure, as these functionals usually underestimate gaps. The work function is then counted from within that gap."]}, "run_times": ["r²SCAN relaxation of a bulk crystal, in VASP, 4 runs (1 to 5 atoms): 12 to 247 s each on 16 vCPUs (AMD EPYC).", "r²SCAN bands of a bulk crystal, in VASP (5 atoms): 416 s on 32 vCPUs (AMD EPYC).", "PBEsol relaxation of a bulk crystal, in VASP, 4 runs (1 to 5 atoms): 6 to 65 s each on 16 vCPUs (AMD EPYC, Intel Xeon).", "PBEsol bands of a bulk crystal, in VASP (5 atoms): 139 s on 32 vCPUs (AMD EPYC).", "RPBE relaxation of a bulk crystal, in VASP, 4 runs (1 to 5 atoms): 6 to 54 s each on 16 vCPUs (AMD EPYC).", "RPBE bands of a bulk crystal, in VASP (5 atoms): 192 s on 32 vCPUs (AMD EPYC).", "PBEsol relaxation of a wire, in VASP, which ended unfinished, 7 runs (22 atoms): 588 to 1,067 s each on 32 vCPUs (AMD EPYC, Intel Xeon).", "PBEsol relaxation of a wire, in VASP (22 atoms): 448 s on 32 vCPUs (Intel Xeon).", "r²SCAN relaxation of a wire, in VASP (22 atoms): 1,236 s on 32 vCPUs (AMD EPYC).", "r²SCAN single point of a wire, in VASP, 4 runs (22 atoms): 455 to 905 s each on 32 vCPUs (AMD EPYC).", "r²SCAN bands of a wire, in VASP (22 atoms): 747 s on 32 vCPUs (AMD EPYC).", "r²SCAN single point of a bulk crystal, in VASP, 2 runs (1 to 5 atoms): 20 to 708 s each on 16 vCPUs (AMD EPYC).", "PBEsol bands of a wire, in VASP (22 atoms): 660 s on 32 vCPUs (AMD EPYC).", "PBEsol single point of a bulk crystal, in VASP, 2 runs (1 to 5 atoms): 5 to 125 s each on 16 vCPUs (AMD EPYC, Intel Xeon).", "RPBE bands of a wire, in VASP (22 atoms): 531 s on 32 vCPUs (AMD EPYC).", "RPBE single point of a bulk crystal, in VASP, 2 runs (1 to 5 atoms): 37 to 234 s each on 16 vCPUs (AMD EPYC)."]}